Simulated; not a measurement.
{"formula": "Ca2ZnGe2", "space_group": "C2/m", "property": "electric field gradients and quadrupole couplings", "method": {"name": "r²SCAN", "program": "dft", "known_error": "In our tests on 74 crystals, 83 quadrupole couplings of various elements lay typically 10% from the measured ones, and within 25% four times in five, though small ones can be far off."}, "notes": ["The gradients are for atoms at rest. Vzz is the tensor's principal value of largest size. A coupling is the size of eQVzz/h, for the isotope's tabulated quadrupole moment Q (Stone, IAEA, INDC(NDS)-0833, 2021). A site's number counts its element's sites in the structure's order."], "caution": "Some of these results are doubtful; see the notes after them.", "structure": {"cell": {"a": 10.642, "b": 4.497, "c": 10.55, "beta": 118.88}, "sites": [["Ca", "4i", 0.0106, 0, 0.3294], ["Ca", "4i", 0.1836, 0, 0.1033], ["Zn", "4i", 0.2797, 0, 0.6472], ["Ge", "4i", 0.3614, 0, 0.4423], ["Ge", "4i", 0.4829, 0, 0.115]], "relaxed_in": "r²SCAN", "starting_structure": "a calculated one from the Alexandria database"}, "values": {"sites": {"Ca1": {"Vzz_1e21_V_per_m2": 2.12, "asymmetry": 0.08, "isotope": "43Ca", "quadrupole_coupling_size_MHz": 2.1, "highest_NQR_line_MHz": 0.449}, "Ca2": {"Vzz_1e21_V_per_m2": 0.85, "asymmetry": 0.59, "isotope": "43Ca", "quadrupole_coupling_size_MHz": 0.841, "highest_NQR_line_MHz": 0.174}, "Zn": {"Vzz_1e21_V_per_m2": -2.22, "asymmetry": 0.07, "Vzz_axis": "towards a neighbouring Ge", "isotope": "67Zn", "quadrupole_coupling_size_MHz": 6.55, "highest_NQR_line_MHz": 1.96}, "Ge1": {"Vzz_1e21_V_per_m2": 8.58, "asymmetry": 0.56, "isotope": "73Ge", "quadrupole_coupling_size_MHz": 40.6, "highest_NQR_line_MHz": 6.6}, "Ge2": {"Vzz_1e21_V_per_m2": 11.3, "asymmetry": 0.93, "isotope": "73Ge", "quadrupole_coupling_size_MHz": 53.4, "highest_NQR_line_MHz": 8.25}}}, "ground_state": {"method": "r²SCAN", "program": "dft", "energy_above_hull_meV_per_atom": 41, "magnetic_order": "none"}, "notes_on_the_results": {"notes": ["At Ca1, Ca2, Ge1 and Ge2, a coarser mesh of k-points may change the gradient by up to a quarter, or by 0.04 × 10²¹ V/m² where it is small.", "Where the asymmetry is near 1, Vzz's sign and axis say little."]}, "run_times": {"this_property": ["r²SCAN single point with electric field gradients, 2 runs (10 atoms): 23 s (960 k-points) and 41 s (2,160 k-points) on 16 vCPUs (AMD EPYC)."]}}